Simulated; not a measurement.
{"formula": "TaON", "space_group": "C2/m", "property": "Bader charges", "method": {"name": "r²SCAN, with Bader's analysis of the density", "program": "our DFT code", "known_error": "In our tests on over 100 crystals, our DFT code's and VASP's mean charges of an element differed by 0.01 e in the median, and by about 0.3 e at most, in perchlorates, where our DFT code's match a calculation with all the electrons."}, "notes": ["Sites are numbered by element in the order of the structure's list, and are given only where an element's atoms differ by 0.05 e or more.", "A Bader charge is not an oxidation state: in a salt it's usually smaller, and in an alloy it also counts how the atoms share the space.", "Our own script averages the atoms' charges, and gives any maximum of the density on a bond between two like atoms of a non-metal or metalloid to those atoms.", "The values leave out spin–orbit coupling.", "The remaining notes are on the crystal's structure and ground state.", "A real form can lie above another if it is made at high pressure or temperature. DFT can also misrank two forms, as r²SCAN puts rutile above anatase, and hcp Co above bcc.", "The gap in r²SCAN is typically 20 to 30% too narrow, by our tests."], "structure": {"cell": {"a": 13.062, "b": 3.857, "c": 6.722, "beta": 107.68}, "sites": [["Ta", "4i", 0.1023, 0, 0.2078], ["Ta", "4i", 0.1885, 0, 0.8049], ["O", "4i", 0.1403, 0, 0.5065], ["O", "4i", 0.3649, 0, 0.7893], ["N", "4i", 0.0543, 0, 0.863], ["N", "4i", 0.2586, 0, 0.1476]], "relaxed_in": "r²SCAN", "starting_structure": "a measured one from the Crystallography Open Database"}, "values": {"mean_charges_e": {"Ta": 2.85, "O": -1.24, "N": -1.61}, "charges_of_unlike_sites_e": {"Ta1": 2.91, "Ta2": 2.79, "O1": -1.2, "O2": -1.28, "N1": -1.56, "N2": -1.66}, "mean_basin_volumes_Å3": {"Ta": 9.8, "O": 15.1, "N": 14.9}}, "ground_state": {"method": "r²SCAN", "program": "our DFT code", "energy_above_hull_meV_per_atom": 42, "magnetic_order": "none"}, "notes_on_the_results": {"notes": ["The remaining notes are on the crystal's structure and ground state.", "The crystal lies 42 meV per atom above another structure of this formula, a measured one (COD 1525454) in space group P2_1/c."]}, "run_times": {"this_property": ["Our DFT code, r²SCAN single point with Bader charges (12 atoms, 240 k-points): 10 s on 4 vCPUs (AMD EPYC)."]}}